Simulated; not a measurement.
{"formula": "YMg3In2", "space_group": "C2/m", "property": "relaxed structure and formation energy", "method": {"name": "r²SCAN", "program": "dft", "known_error": "On alloys and other crystals with few anions or none in our tests, it missed measured formation enthalpies by 0.05 eV per atom and volumes by 1.5% on average. Its competing phases and elements may have used any of our builds. Put on one zero, their energies agreed within 0.13 meV per atom in nine of ten, but about one magnetic run in fifty ended in another state."}, "notes": ["A learned potential took the relaxation's first steps, and DFT finished it. No distortion of lower symmetry was looked for, except any that an order of spins or orbitals brings, so the crystal may be unstable against one.", "The hull is built from a list of measured and predicted phases of these elements, in the same method. Most of those were relaxed by a learned potential and then loosely by DFT, which in a few left the potential's cell as it was.", "In our tests the cohesive energies of 22 transition metals missed by 0.4 eV per atom on average, and a compound carries its elements' errors in proportion.", "The states at the Fermi level are averaged over about 0.1 eV.", "A label such as Mg1 counts that element's sites, in the structure's order.", "The formation energy is relative to hcp Y (ferromagnetic in r²SCAN, unlike the real metal; the moments lower that metal by about 40 meV per Y atom), hcp Mg and tetragonal In.", "Our list of phases has no other structure of this formula, so none was compared."], "values": {"formation_energy_eV_per_atom": -0.292, "energy_above_hull_meV_per_atom": 52, "cohesive_energy_eV_per_atom": 2.63, "band_gap_eV": 0.0, "states_at_fermi_level_per_eV_per_atom": 0.32, "unenhanced_sommerfeld_coefficient_mJ_per_K2_per_mol_of_atoms": 0.76, "density_g_per_cm3": 4.51, "volume_Å3_per_atom": 24.0, "magnetic_order": "none", "dimensions_of_bonding": 3, "is_polar": false, "nearest_neighbours_Å": {"In–In": 2.83, "Mg–In": 2.84, "Y–In": 3.27}, "neighbours": {"Y": "7 In at 3.27 to 3.56 Å, 7 Mg at 3.35 to 3.69 Å and 1 Y at 3.94 Å", "Mg1": "3 In (2 at 2.84 and 1 at 2.96 Å), 5 Mg (3 at 3.14 and 2 at 3.24 Å) and 2 Y at 3.49 and 3.60 Å", "Mg2": "4 In (1 at 2.88, 1 at 2.96 and 2 at 3.27 Å), 5 Mg (2 at 2.95, 1 at 2.98 and 2 at 3.24 Å) and 3 Y (1 at 3.52 and 2 at 3.69 Å)", "Mg3": "4 In (1 at 2.87, 1 at 3.01 and 2 at 3.02 Å), 3 Mg (1 at 2.98 and 2 at 3.14 Å) and 2 Y at 3.35 Å", "In1": "7 Mg at 2.96 to 3.27 Å, 3 Y (2 at 3.32 and 1 at 3.56 Å) and 2 In at 3.61 Å [distorted cuboctahedron]", "In2": "1 In at 2.83 Å, 4 Mg (2 at 2.84, 1 at 2.87 and 1 at 2.88 Å) and 4 Y (2 at 3.27 and 2 at 3.50 Å)"}, "lowest_mixture_of_other_formulas": [{"formula": "YMgIn2", "space_group": "P4/mmm", "share_of_atoms": 0.667, "formation_energy_eV_per_atom": -0.517, "structure_is_from": "Alexandria"}, {"formula": "Mg", "share_of_atoms": 0.333}], "energy_above_that_mixture_meV_per_atom": 52}, "structure": {"cell": {"a": 17.054, "b": 4.729, "c": 7.645, "beta": 110.9}, "sites": [["Y", "4i", 0.1159, 0, 0.1822], ["Mg", "4i", 0.0705, 0, 0.7], ["Mg", "4i", 0.302, 0, 0.0819], ["Mg", "4i", 0.3732, 0, 0.4993], ["In", "4i", 0.2388, 0, 0.6682], ["In", "4i", 0.4808, 0, 0.1656]], "relaxed_in": "r²SCAN", "before_relaxation": {"source": "a calculated one from the Alexandria database", "space_group": "C2/m", "cell": {"a": 17.098, "b": 4.771, "c": 7.66, "beta": 110.91}, "sites": [["Y", "4i", 0.1148, 0, 0.182], ["Mg", "4i", 0.0706, 0, 0.6995], ["Mg", "4i", 0.3002, 0, 0.0799], ["Mg", "4i", 0.3761, 0, 0.4986], ["In", "4i", 0.2395, 0, 0.6626], ["In", "4i", 0.4792, 0, 0.1644]]}}, "notes_on_the_results": {"notes": ["No lower state came from starting with parallel or opposed spins."]}, "run_times": {"relaxation_and_ground_state": ["The learned potential PET-MAD, first guess at the structure, which DFT may not use (12 atoms): 9 s on 4 vCPUs (Intel Xeon).", "r²SCAN single point, 3 runs (12 atoms): from 10 s (135 k-points, light settings) to 24 s (36 k-points, spin-polarised) on 4 vCPUs (Intel Xeon), summing to 48 s.", "r²SCAN single point, 8 runs: from 13 s (12 atoms, 405 k-points) to 29 s (24 atoms, 64 k-points, spin-polarised, light settings) on 16 vCPUs (Intel Xeon), summing to 2.7 min.", "r²SCAN relaxation (12 atoms, 128 k-points, 5 steps): 20 s on 16 vCPUs (Intel Xeon).", "r²SCAN single point with band energies (12 atoms, 160 k-points, bands at 214 k-points): 22 s on 16 vCPUs (Intel Xeon).", "Together these used 58 vCPU-minutes."]}}